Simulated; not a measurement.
{"formula": "GaTi4Se8", "space_group": "F-43m", "property": "orbital make-up of the electronic states", "method": {"name": "r²SCAN, with Löwdin's projections of the states", "program": "our DFT code", "known_error": "In our tests on 61 crystals, our DFT code and VASP agreed within 0.05 eV on a centre and 1 point on a share nine times in ten, but another choice of orbitals often changes a share by 10 to 60% of itself, and typically moves a centre by 0.1 eV, or by 0.3 for an early metal's d and 0.7 for a metal's p."}, "notes": ["Our DFT code projects the states on free atoms' orbitals, made orthogonal by Löwdin's method, and our own script averages over energy, so counts and shares are approximate.", "A shell's centre is the mean energy of the middle 80% of its filled states, over all its element's atoms, and its marks are the means around their 10% and 90% points. Its count includes its share of the bonds, so a formally empty shell has one too.", "Energies are from the Fermi level, and states are counted down to −17 eV. A shell may have gaps between its marks, so its centre is a mean and needn't be a level. Weight in a distant band can pull a mark far out, and the centre too.", "Densities of states are of both spins, and are converged to about 5%, except beside narrow peaks and in dips. Those at the Fermi level are averaged over about 0.1 eV, so beside a steep edge they take in its tail.", "The rest of the states lies in shells that aren't named, such as most elements' outer s, or in no orbital, as between the atoms. Most metals' empty p shells aren't projected on, so their neighbours' counts and shares take in part of that weight.", "These states are calculated without spin–orbit coupling, which would split Se 4p.", "The remaining notes are on the crystal's structure and ground state.", "Without a U, r²SCAN can turn an insulating sulfide or selenide with moments into a metal, as r²SCAN did GaV₄S₈ in our tests, though most such metals had no gap in HSE06 either.", "r²SCAN can give a metal moments that are too large, or that the real one lacks, and can choose the wrong order."], "structure": {"cell": {"a": 10.494}, "sites": [["Ga", "4a", 0, 0, 0], ["Ti", "16e", 0.3895, 0.3895, 0.3895], ["Se", "16e", 0.1338, 0.1338, 0.1338], ["Se", "16e", 0.6267, 0.6267, 0.6267]], "relaxed_in": "r²SCAN", "starting_structure": "a calculated one, made by putting other elements into a structure from the Materials Project or the Crystallography Open Database and relaxing it with the learned potential PET-OMat"}, "values": {"filled_shells": {"Ga 4s": {"electrons_per_atom": 1.1, "centre_eV": -8.06, "lower_mark_eV": -14.2, "upper_mark_eV": -4.2}, "Ga 4p": {"electrons_per_atom": 1.7, "centre_eV": null, "lower_mark_eV": null, "upper_mark_eV": -2.5}, "Ti 3d": {"electrons_per_atom": 2.7, "centre_eV": -2.6, "lower_mark_eV": -6.6, "upper_mark_eV": -0.2}, "Se 4p": {"electrons_per_atom": 4.6, "centre_eV": -3.34, "lower_mark_eV": -5.2, "upper_mark_eV": -1.8}}, "states_at_the_fermi_level_per_eV_per_atom": 0.2, "mean_states_per_eV_per_atom_in_ranges_from_the_fermi_level": {"−1.5 to 0 eV": 0.24, "−0.3 to 0 eV": 0.55, "0 to 0.3 eV": 0.57, "0 to 1.5 eV": 0.71}, "shares_at_the_fermi_level_percent": {"Ti 3d": 85, "Se 4p": 11, "Ga 4p": 1, "Ga 4s": 1, "the rest": 3}, "states_at_the_fermi_level_per_eV_per_atom_of_its_element": {"Ga 4s": 0.019, "Ga 4p": 0.021, "Ti 3d": 0.56, "Se 4p": 0.035}}, "ground_state": {"method": "r²SCAN", "program": "our DFT code", "energy_above_hull_meV_per_atom": 0, "magnetic_order": "antiferromagnetic"}, "notes_on_the_results": {"notes": ["Part of Ga 4p lies far down, among the s bands, which pull its lower mark down to −13.7 eV, and can pull its centre too, which comes out at −6.85 eV, so neither is given as a value.", "Within 1.5 eV of the Fermi level the density of states, per eV and atom and averaged over about 0.1 eV, is highest (1.87) at +1.15 eV. It stays above half of that from +0.98 to +1.28 eV. Within 1.5 eV of the Fermi level it is lowest (0.024) at −0.80 eV."]}, "run_times": {"this_property": ["Our DFT code, r²SCAN single point with density of states (26 atoms, 100 k-points, 567-point k-mesh for the density of states, spin-polarised): 3.4 min on 16 vCPUs (AMD EPYC)."]}}